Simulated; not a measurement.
{"property": "migration barrier, by several methods", "host": "SnO", "host_structure": "tetragonal", "defect": "interstitial Na", "charge": 1, "unpaired_electrons": 0, "definition": "The highest point of the lowest path that was found on which the guest can travel without end in at least one direction, counted from the defect's lowest form (a form is a relaxed local minimum), at a fixed charge and spin. As for diffusion in equilibrium, the path needn't pass through that form, though a guest that starts there has to get out of it first. The guest may take a host atom's site while that atom stays beside it (within 3.3 Å for the lowest form, unless the path has a lower one, and about 4.7 Å on the way, or 0.3 Å more in the larger cell). It leaves out the energy to form the defect, and any trapping at others. That path is r²SCAN's, for travel within the (0 0 1) plane. Only this charge was tried. It needn't be the stable one at a given Fermi level.", "in_every_method": "The structures are r²SCAN's, in fixed supercells on the host's r²SCAN lattice, and the other methods' values are at those. A method shares the doubts of those that it builds on. There is no zero-point, thermal or spin–orbit term, and the two functionals have no added dispersion term. The values are for supercells with no spin polarisation, and a state with opposite moments on two parts of the defect can be lower. A charged cell has a uniform background, and no correction, which would nearly cancel in a barrier.", "check_against_measurements": "The only measured barriers of interstitials in oxides were of H, Li and He in TiO₂, SnO₂ and In₂O₃. The methods agreed far better with each other than with those. The search can miss a lower form or path, which no later method would mend, and a measured barrier can include trapping or be along a harder direction.", "methods": [{"method": "r²SCAN", "program": "dft", "how": "Plane-wave PAW DFT, on the host's r²SCAN lattice, with the supercell fixed and all atoms free. Forms were relaxed from many starts and joined by climbing-image elastic bands, in r²SCAN at 420 eV, in 64 sites with one mean-value k-point. The search then went on from its low forms and hops in 216 sites with one mean-value k-point. In all it took 68 relaxations and 30 bands in r²SCAN. r²SCAN's barrier is from single points on the deciding structures, at 520 eV with 2×2×2 k-points. Those runs were made earlier, and aren't among the times below.", "known_error": "It missed 5 measured barriers in oxides by 0.42 eV on average (at worst 1.16 too low).", "barrier_eV": 0.56}, {"method": "HSE06", "program": "dft", "how": "r²SCAN's value, plus the change from r²SCAN to HSE06 in self-consistent single points, in 64 sites at 520 eV with one mean-value k-point.", "known_error": "It missed 5 measured barriers in oxides by 0.44 eV on average (at worst 1.17 too low).", "barrier_eV": 0.51}, {"method": "RPA+ on r²SCAN's orbitals", "program": "dft", "how": "r²SCAN's value, plus the change from r²SCAN to exact exchange with random-phase correlation and a local short-range correction, evaluated once on r²SCAN's orbitals. That is for the whole cell of 64 sites at 500 eV, without the cores' correlation, at the one k-point (½, ½, 0).", "known_error": "It missed 5 measured barriers in oxides by 0.47 eV on average (at worst 1.16 too low). Another k-point moved its change by up to 0.24 eV in a test with a small gap, and by 0.03 or less in four others.", "barrier_eV": 0.55, "each_run_with_its_scf": ["18.9 minutes on 32 vCPUs, with 18 GiB", "19.5 minutes on 32 vCPUs, with 18 GiB"]}, {"method": "RPA+ on HSE06's orbitals", "program": "dft", "how": "HSE06's value, plus the change from HSE06 to exact exchange with random-phase correlation and a local short-range correction, evaluated once on HSE06's orbitals. That is for the whole cell of 64 sites at 500 eV, without the cores' correlation, at the one k-point (½, ½, 0).", "known_error": "It missed 5 measured barriers in oxides by 0.47 eV on average (at worst 1.16 too low). Other k-points moved its change by up to 0.05 eV in five hops in Si and Ge.", "barrier_eV": 0.54, "each_run_with_its_scf": ["24.2 minutes on 32 vCPUs, with 30 GiB", "24.0 minutes on 32 vCPUs, with 30 GiB"]}, {"method": "CCSD(T) embedded in RPA+", "program": "dft", "how": "The value in RPA+ on HSE06's orbitals, plus the change when coupled cluster with singles, doubles and perturbative triples replaces it for 40 electrons on and around 1 Na and 4 O, in the same cell and at the same k-point. It keeps about 8 to 11 virtual natural orbitals for each occupied one, with an MP2 correction for more. The rest of the crystal stays in RPA+.", "known_error": "It missed 5 measured barriers in oxides by 0.46 eV on average (at worst 1.13 too low). A larger region or more virtual orbitals moved it by up to 0.03 eV in five simple closed-shell hops.", "barrier_eV": 0.54, "each_run_with_its_scf_and_rpa": ["44.3 minutes on 32 vCPUs, with 30 GiB", "47.0 minutes on 32 vCPUs, with 30 GiB"]}], "warnings_in_those_runs": {"correlation_precision": "With these settings, the correlated method runs partly below double precision."}, "structures": {"about": "r²SCAN's places in the smaller cell, in Å, of the atoms near the change, at the minimum and then at the saddle, where like atoms are paired by nearness. The saddle needn't lie beside the minimum, so the arrows needn't show a single hop, and an atom's periodic image may be nearer to the guest than the place that is shown. A star marks CCSD(T)'s region.", "unit_cell_ang": [[3.808, 0.0, 0.0], [0.0, 3.808, 0.0], [0.0, 0.0, 4.94]], "supercell_ang": [[-7.615, 7.615, 0.0], [-7.615, -7.615, 0.0], [7.615, 0.0, 9.879]], "atoms": ["Na* 0.00 0.00 0.00 → 1.16 0.01 -0.60", "O* 1.89 -0.01 1.49 → 2.01 0.00 1.42", "O* 0.00 -1.89 1.48 → 0.17 -2.00 1.56", "O* 0.01 1.88 1.49 → 0.18 2.00 1.58", "O* -1.89 0.00 1.49 → -1.66 0.01 1.51", "Sn 0.00 0.00 -2.75 → -0.32 -0.01 -2.78", "Sn 2.01 2.00 0.37 → 2.06 2.28 0.50", "Sn 2.01 -2.00 0.37 → 2.06 -2.26 0.49", "Sn 0.00 0.00 2.76 → 0.19 0.00 2.67", "Sn -2.00 2.00 0.36 → -1.77 1.89 0.35", "Sn -2.00 -2.00 0.36 → -1.78 -1.88 0.35", "O 1.92 0.00 -3.74 → 1.80 0.00 -3.57", "Sn 3.76 0.00 -2.44 → 3.81 0.00 -2.43"]}, "run_times": ["r²SCAN single point, in the DFT code, 2 runs (65 atoms): 9 s each on 16 vCPUs (AMD EPYC).", "HSE06 single point, in the DFT code, 2 runs (65 atoms): 54 to 60 s each on 16 vCPUs (AMD EPYC).", "RPA+ single point on r²SCAN's orbitals, in the DFT code, 2 runs (65 atoms): 1,134 to 1,171 s each on 32 vCPUs (AMD EPYC).", "RPA+ single point on HSE06's orbitals, in the DFT code, 2 runs (65 atoms): 1,443 to 1,454 s each on 32 vCPUs (AMD EPYC).", "CCSD(T) within RPA+ single point on HSE06's orbitals, in the DFT code, 2 runs (65 atoms): 2,662 to 2,821 s each on 32 vCPUs (AMD EPYC)."]}